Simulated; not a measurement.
{"formula": "Ag3AuZn6", "space_group": "P2_1/m", "property": "orbital make-up of the electronic states", "method": {"name": "r²SCAN, with Löwdin's projections of the states", "program": "our DFT code", "known_error": "In our tests on 61 crystals, our DFT code and VASP agreed within 0.05 eV on a centre and 1 point on a share nine times in ten, but another choice of orbitals often changes a share by 10 to 60% of itself, and typically moves a centre by 0.1 eV, or by 0.3 for an early metal's d and 0.7 for a metal's p."}, "notes": ["Our DFT code projects the states on free atoms' orbitals, made orthogonal by Löwdin's method, and our own script averages over energy, so counts and shares are approximate.", "A shell's centre is the mean energy of the middle 80% of its filled states, over all its element's atoms, and its marks are the means around their 10% and 90% points. Its count includes its share of the bonds, so a formally empty shell has one too.", "In our tests against measurement (in arXiv:1505.05245 and arXiv:2007.11150), r²SCAN put the d states of Zn and Cd 1.6 to 3.2 eV too high.", "Energies are from the Fermi level, and states are counted down to −12 eV, or −17 for Zn 3d. A shell may have gaps between its marks, so its centre is a mean and needn't be a level. Weight in a distant band can pull a mark far out, and the centre too.", "Densities of states are of both spins, and are converged to about 5%, except beside narrow peaks and in dips. Those at the Fermi level are averaged over about 0.1 eV, so beside a steep edge they take in its tail.", "These states are calculated without spin–orbit coupling, which would split Au 5d."], "caution": "Some of these results are doubtful; see the notes after them.", "structure": {"cell": {"a": 7.477, "b": 4.482, "c": 9.751, "beta": 110.31}, "sites": [["Ag", "2e", 0.0944, 0.25, 0.2268], ["Ag", "2e", 0.2988, 0.25, 0.0241], ["Ag", "2e", 0.6778, 0.25, 0.63], ["Au", "2e", 0.8847, 0.25, 0.4264], ["Zn", "2e", 0.0924, 0.25, 0.7283], ["Zn", "2e", 0.292, 0.25, 0.5305], ["Zn", "2e", 0.4993, 0.25, 0.3238], ["Zn", "2e", 0.4998, 0.25, 0.834], ["Zn", "2e", 0.6956, 0.25, 0.1348], ["Zn", "2e", 0.8964, 0.25, 0.9331]], "relaxed_in": "r²SCAN", "starting_structure": "a calculated one from the Alexandria database"}, "values": {"filled_shells": {"Ag 4d": {"electrons_per_atom": 9.9, "centre_eV": -5.43, "lower_mark_eV": -6.9, "upper_mark_eV": -4.3}, "Au 5d": {"electrons_per_atom": 9.8, "centre_eV": -5.16, "lower_mark_eV": -7.2, "upper_mark_eV": -3.7}, "Zn 3d": {"electrons_per_atom": 10.0, "centre_eV": -7.84, "lower_mark_eV": -8.3, "upper_mark_eV": -7.1}}, "states_at_the_fermi_level_per_eV_per_atom": 0.24, "mean_states_per_eV_per_atom_in_ranges_from_the_fermi_level": {"−1.5 to 0 eV": 0.27, "−0.3 to 0 eV": 0.25, "0 to 0.3 eV": 0.24, "0 to 1.5 eV": 0.22}, "shares_at_the_fermi_level_percent": {"Ag 4d": 5, "Au 5d": 3, "Zn 3d": 1, "the rest": 91}, "states_at_the_fermi_level_per_eV_per_atom_of_its_element": {"Ag 4d": 0.04, "Au 5d": 0.062, "Zn 3d": 0.005}}, "ground_state": {"method": "r²SCAN", "program": "our DFT code", "energy_above_hull_meV_per_atom": 34, "magnetic_order": "none"}, "notes_on_the_results": {"notes": ["Within 1.5 eV of the Fermi level the density of states, per eV and atom and averaged over about 0.1 eV, is highest (0.29) at −0.85 eV. Within 1.5 eV of the Fermi level it is lowest (0.18) at the upper end of that range.", "The rest of the states lies in shells that aren't named, such as most elements' outer s, or in no orbital, as between the atoms. At the Fermi level it is so large that the named shells are a poor description. Most metals' empty p shells aren't projected on, so their neighbours' counts and shares take in part of that weight."]}, "run_times": {"this_property": ["Our DFT code, r²SCAN single point with density of states (20 atoms, 160 k-points, 1,050-point k-mesh for the density of states): 2.7 min on 16 vCPUs (Intel Xeon)."]}}